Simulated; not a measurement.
{"formula": "V8Sn", "space_group": "I4/mmm", "property": "relaxed structure and formation energy", "method": {"name": "r²SCAN", "program": "dft", "known_error": "On magnetic metals in our tests, it missed measured formation enthalpies by 0.08 eV per atom and volumes by 2% on average. Its competing phases and elements may have used one too. Put on one zero, their energies agreed within 0.13 meV per atom in nine of ten, but about one magnetic run in fifty ended in another state."}, "notes": ["A learned potential took the relaxation's first steps, and DFT finished it. No distortion of lower symmetry was looked for, except any that an order of spins or orbitals brings, so the crystal may be unstable against one.", "The values with spin–orbit coupling rest on a further run, with no atom moved and the spins started along c. All the others leave it out.", "The hull is built from a list of measured and predicted phases of these elements, in the same method. Most of those were relaxed by a learned potential and then loosely by DFT, which in a few left the potential's cell as it was.", "In our tests the cohesive energies of 22 transition metals missed by 0.4 eV per atom on average, and a compound carries its elements' errors in proportion.", "The states at the Fermi level are averaged over about 0.1 eV.", "A label such as V1 counts that element's sites, in the structure's order.", "The formation energy is relative to bcc V and grey Sn.", "Our list of phases has no other structure of this formula, so none was compared.", "r²SCAN puts grey tin, the reference for Sn, about 0.1 eV per atom too far below white tin, the metal (against the real difference in Mehl et al., arXiv:2010.07168). So a metal's formation energy can be about 0.1 eV too high for each Sn atom, as our fit to measured intermetallics also finds, with a wide scatter. That changes its energy above the hull only where elemental Sn is a competing phase."], "caution": "Some of these results are doubtful; see the notes after them.", "structure": {"cell": {"a": 9.125, "c": 3.079}, "sites": [["V", "8h", 0.3219, 0.3219, 0], ["V", "8i", 0.3402, 0, 0], ["Sn", "2a", 0, 0, 0]], "relaxed_in": "r²SCAN", "before_relaxation": {"source": "a calculated one from the Alexandria database", "space_group": "I4/mmm", "cell": {"a": 9.187, "c": 3.08}, "sites": [["V", "8h", 0.3212, 0.3212, 0], ["V", "8i", 0.3405, 0, 0], ["Sn", "2a", 0, 0, 0]]}}, "values": {"formation_energy_eV_per_atom": -0.033, "energy_above_hull_meV_per_atom": 32, "cohesive_energy_eV_per_atom": 4.55, "band_gap_eV": 0.0, "states_at_fermi_level_per_eV_per_atom": 1.0, "unenhanced_sommerfeld_coefficient_mJ_per_K2_per_mol_of_atoms": 2.36, "density_g_per_cm3": 6.82, "volume_Å3_per_atom": 14.24, "magnetic_order": "antiferromagnetic", "kind_of_order_is_decided_in_this_method": false, "net_moment_μB_per_formula_unit": 0.0, "formation_energy_with_spin_orbit_eV_per_atom": -0.033, "band_gap_with_spin_orbit_eV": 0.0, "states_at_fermi_level_with_spin_orbit_per_eV_per_atom": 1.0, "dimensions_of_bonding": 3, "is_polar": false, "nearest_neighbours_Å": {"V–V": 2.41, "V–Sn": 2.77}, "neighbours": {"V1": "12 V at 2.41 to 3.25 Å and 2 Sn at 2.77 Å", "V2": "13 V at 2.57 to 3.08 Å and 1 Sn at 3.10 Å", "Sn": "12 V (8 at 2.77 and 4 at 3.10 Å) and 2 Sn at 3.08 Å"}, "lowest_mixture_of_other_formulas": [{"formula": "V", "share_of_atoms": 0.556}, {"formula": "V3Sn", "space_group": "Pm-3n", "share_of_atoms": 0.444, "formation_energy_eV_per_atom": -0.147, "structure_is_from": "the Materials Project"}], "energy_above_that_mixture_meV_per_atom": 32}, "notes_on_the_results": {"notes": ["The relaxed crystal is itself among the listed phases, one from Alexandria.", "The magnetic order is undecided, since the lowest states are too close to rank with confidence. Only some starts reach its moments, and DFT often gives such a metal moments that the real one lacks, so this one's may not be real."]}, "run_times": {"relaxation_and_ground_state": ["The learned potential PET-OMat, first guess at the structure, which DFT may not use (9 atoms): 13 s on 4 vCPUs (AMD EPYC).", "r²SCAN single point, 19 runs: from 8 s (9 atoms, 324 k-points, light settings) to 2.0 min (9 atoms, 768 k-points, spin-polarised) on 4 vCPUs (AMD EPYC), summing to 10 min.", "r²SCAN single point, 10 runs (spin-polarised): from 11 s (9 atoms, 375 k-points, light settings) to 61 s (18 atoms, 384 k-points) on 16 vCPUs, summing to 6.0 min.", "r²SCAN relaxation, 6 runs (spin-polarised): from 15 s (9 atoms, 375 k-points, 7 steps) to 2.2 min (18 atoms, 384 k-points, 5 steps) on 16 vCPUs (AMD EPYC), summing to 4.6 min.", "r²SCAN single point with band energies (18 atoms, 384 k-points, bands at 268 k-points, spin-polarised): 4.0 min on 16 vCPUs (Intel Xeon).", "r²SCAN single point with density of states (18 atoms, 75 k-points, 600-point k-mesh for the density of states, spin-polarised): 28 s on 16 vCPUs (AMD EPYC).", "r²SCAN+SOC single point with density of states (18 atoms, 75 k-points, 600-point k-mesh for the density of states): 10 min on 16 vCPUs (AMD EPYC).", "Together these used 7.4 vCPU-hours."]}}